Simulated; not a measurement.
{"formula": "Y2Ti2Ge2C", "space_group": "I4/mmm", "property": "orbital make-up of the electronic states", "method": {"name": "r²SCAN, with Löwdin's projections of the states", "program": "our DFT code", "known_error": "In our tests on 61 crystals, our DFT code and VASP agreed within 0.05 eV on a centre and 1 point on a share nine times in ten, but another choice of orbitals often changes a share by 10 to 60% of itself, and typically moves a centre by 0.1 eV, or by 0.3 for an early metal's d and 0.7 for a metal's p."}, "notes": ["Our DFT code projects the states on free atoms' orbitals, made orthogonal by Löwdin's method, and our own script averages over energy, so counts and shares are approximate.", "A shell's centre is the mean energy of the middle 80% of its filled states, over all its element's atoms, and its marks are the means around their 10% and 90% points. Its count includes its share of the bonds, so a formally empty shell has one too.", "Energies are from the Fermi level, and states are counted down to −17 eV. A shell may have gaps between its marks, so its centre is a mean and needn't be a level. Weight in a distant band can pull a mark far out, and the centre too.", "Densities of states are of both spins, and are converged to about 5%, except beside narrow peaks and in dips. Those at the Fermi level are averaged over about 0.1 eV, so beside a steep edge they take in its tail.", "The rest of the states lies in shells that aren't named, such as most elements' outer s, or in no orbital, as between the atoms. Most metals' empty p shells aren't projected on, so their neighbours' counts and shares take in part of that weight.", "The d shell of Y is wide enough to take in part of the neighbours' states, so its weight in the filled states and at the Fermi level can be too high.", "The remaining notes are on the crystal's structure and ground state.", "r²SCAN can give a metal moments that are too large, or that the real one lacks, and can choose the wrong order."], "structure": {"cell": {"a": 4.172, "c": 15.027}, "sites": [["Y", "4e", 0, 0, 0.1667], ["Ti", "4c", 0, 0.5, 0], ["Ge", "4e", 0, 0, 0.3737], ["C", "2a", 0, 0, 0]], "relaxed_in": "r²SCAN", "starting_structure": "a calculated one from the Alexandria database"}, "values": {"filled_shells": {"Y 4d": {"electrons_per_atom": 2.1, "centre_eV": -2.59, "lower_mark_eV": null, "upper_mark_eV": -0.5}, "Ti 3d": {"electrons_per_atom": 2.8, "centre_eV": -2.49, "lower_mark_eV": -6.3, "upper_mark_eV": -0.5}, "Ge 4s": {"electrons_per_atom": 1.4, "centre_eV": -8.86, "lower_mark_eV": -9.3, "upper_mark_eV": -7.4}, "Ge 4p": {"electrons_per_atom": 3.2, "centre_eV": -2.6, "lower_mark_eV": -4.3, "upper_mark_eV": -1.6}, "C 2p": {"electrons_per_atom": 3.3, "centre_eV": -3.5, "lower_mark_eV": -4.9, "upper_mark_eV": -2.3}}, "states_at_the_fermi_level_per_eV_per_atom": 0.36, "mean_states_per_eV_per_atom_in_ranges_from_the_fermi_level": {"−1.5 to 0 eV": 0.31, "−0.3 to 0 eV": 0.31, "0 to 0.3 eV": 0.62, "0 to 1.5 eV": 0.73}, "shares_at_the_fermi_level_percent": {"Ti 3d": 60, "Y 4d": 28, "Ge 4p": 5, "C 2p": 3, "the rest": 4}, "states_at_the_fermi_level_per_eV_per_atom_of_its_element": {"Y 4d": 0.35, "Ti 3d": 0.76, "Ge 4s": 0.005, "Ge 4p": 0.068, "C 2p": 0.064}}, "ground_state": {"method": "r²SCAN", "program": "our DFT code", "energy_above_hull_meV_per_atom": 5, "magnetic_order": "ferromagnetic"}, "notes_on_the_results": {"notes": ["Part of Y 4d lies far down, among the s bands, which pull its lower mark down to −7.7 eV, so that isn't given as a value.", "Within 1.5 eV of the Fermi level the density of states, per eV and atom and averaged over about 0.1 eV, is highest (1.17) at +0.35 eV. Within 1.5 eV of the Fermi level it is lowest (0.20) at −1.10 eV."]}, "run_times": {"this_property": ["Our DFT code, r²SCAN single point with density of states (7 atoms, 9×9×9 k-mesh, 16×16×16 k-mesh for the density of states, spin-polarised): 50 s on 16 vCPUs (AMD EPYC)."]}}